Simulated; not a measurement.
{"formula": "ZrTe3O8", "space_group": "Ia-3", "property": "phonon spectrum", "method": {"name": "harmonic phonons by finite displacements in r²SCAN", "program": "Our DFT code for the forces and phonopy 4.13 for the interpolation, with our own scripts for the force constants and sums", "known_error": "In our tests of r²SCAN, 11 of 136 crystals with a measured structure had an imaginary mode, and in 7 crystals whose lowest mode was at 20i to 73i cm⁻¹, VASP's lay within 9 cm⁻¹ of it."}, "notes": ["The force constants are from frozen waves at 2 distinct wavevectors, on a superlattice that is at least 11 Å across.", "The LO–TO splitting is from Born charges and ε∞ found by perturbation theory in our DFT code with r²SCAN.", "The zone's boundary is listed only where a wave doubles the cell.", "The dispersion's lines are in the reciprocal axes of the conventional cell, and run from Γ up to the wave that doubles the primitive cell. A point with * is interpolated, which is least sure for the lowest branches, and can make a real mode imaginary. At ζ = 0 the longitudinal modes have their shift for that direction. Only the lowest and the highest modes are listed, and … stands for the rest.", "A negative frequency is an imaginary one.", "The values leave out spin–orbit coupling.", "The remaining notes are on the crystal's structure and ground state.", "The gap in r²SCAN is typically 20 to 30% too narrow, by our tests.", "With spin–orbit coupling a gap in r²SCAN is usually too narrow, so it needn't be nearer the real one than the gap without."], "caution": "Some of these results are doubtful; see the notes after them.", "structure": {"cell": {"a": 11.391}, "sites": [["Zr", "8a", 0, 0, 0], ["Te", "24d", 0.203, 0, 0.25], ["O", "16c", 0.1667, 0.1667, 0.1667], ["O", "48e", 0.0637, 0.1394, 0.5996]], "relaxed_in": "r²SCAN", "starting_structure": "a measured one from the Crystallography Open Database"}, "values": {"has_imaginary_modes": true, "most_imaginary_frequency_cm-1": -79, "most_imaginary_at": "H", "highest_frequency_cm-1": 875, "optical_frequencies_at_gamma_cm-1": [-74, -74, -74, -69, -69, -69, 69, 69, 69, 74, 74, 74, 80, 80, 80, 83, 98, 98, 103, 103, 103, 112, 112, 112, 114, 114, 114, 114, 127, 127, 127, 145, 145, 145, 148, 148, 148, 149, 149, 175, 181, 181, 181, 187, 187, 187, 194, 194, 207, 207, 207, 217, 217, 217, 218, 228, 231, 231, 231, 254, 254, 254, 259, 259, 259, 278, 278, 278, 287, 287, 287, 292, 292, 298, 308, 308, 326, 326, 326, 333, 333, 333, 341, 344, 344, 351, 351, 364, 364, 364, 383, 383, 383, 404, 404, 404, 409, 409, 409, 434, 462, 462, 462, 463, 474, 474, 474, 515, 515, 515, 516, 516, 516, 520, 520, 540, 540, 662, 662, 662, 702, 702, 702, 707, 707, 707, 758, 758, 758, 774, 774, 775, 775, 775, 780, 780, 783, 864, 874, 874, 874], "frequencies_at_zone_boundary_cm-1": {"H": [-79, -79, -68, -68, -8, 47, 47, 47, 64, 67, 67, 67, 74, 74, 74, 87, 87, 87, 100, 104, 104, 104, 104, 104, 104, 107, 107, 111, 111, 111, 128, 128, 128, 137, 137, 142, 142, 142, 151, 160, 160, 160, 175, 175, 175, 187, 187, 187, 187, 187, 196, 196, 205, 205, 205, 228, 229, 229, 229, 246, 246, 246, 257, 257, 260, 260, 260, 268, 275, 275, 283, 283, 283, 292, 292, 292, 297, 297, 297, 299, 325, 325, 325, 332, 332, 332, 335, 335, 335, 347, 389, 389, 389, 394, 394, 394, 424, 424, 424, 437, 442, 442, 442, 451, 451, 454, 454, 459, 482, 482, 482, 488, 488, 488, 526, 526, 526, 541, 541, 541, 650, 687, 687, 687, 698, 698, 709, 709, 746, 746, 746, 770, 770, 770, 784, 784, 784, 794, 794, 794, 856, 875, 875, 875]}, "dispersion_cm-1": {"(ζ, 0, 0)": {"ζ = 0": [-74, -74, -69, -69, -69, 0, 0, 0, 57, 69, 69, 69, 74, 74, 74, 80, 80, 81, 83, 98, 98, 103, 103, 103, 112, 112, 114, 114, 114, 114, "…", 780, 780, 783, 816, 864, 874, 874, 874], "ζ = 1/2*": [-74, -73, -68, -66, 34, 34, 43, 50, 53, 58, 58, 65, 67, 71, 73, 75, "…", 805, 868, 870, 875, 875], "ζ = 1": [-79, -79, -68, -68, -8, 47, 47, 47, 64, 67, 67, 67, 73, 73, 73, 87, 87, 87, 100, 104, 104, 104, 105, 105, 105, 107, 107, 111, 111, 111, 128, 128, 128, "…", 770, 770, 770, 784, 784, 784, 794, 794, 794, 856, 875, 875, 875]}, "(ζ, ζ, 0)": {"ζ = 0": [-74, -74, -69, -69, -69, 0, 0, 0, 57, 69, 69, 69, 74, 74, 74, 80, 80, 81, 83, 98, 98, 103, 103, 103, 112, 112, 114, 114, 114, 114, "…", 780, 780, 783, 816, 864, 874, 874, 874], "ζ = 1/4*": [-72, -72, -67, -66, -28, 28, 33, 34, 54, 55, 63, 66, 67, 69, 75, "…", 809, 868, 873, 873, 874], "ζ = 1/2*": [-71, -71, -64, -64, 40, 40, 47, 47, 52, 52, 61, 61, 71, 71, 79, 79, 86, 86, 93, 93, 100, 100, 103, 103, 111, 111, 113, 113, 117, 117, "…", 779, 779, 781, 781, 797, 797, 872, 872, 873, 873]}, "(ζ, ζ, ζ)": {"ζ = 0": [-74, -74, -69, -69, -69, 0, 0, 0, 57, 69, 69, 69, 74, 74, 74, 80, 80, 81, 83, 98, 98, 103, 103, 103, 112, 112, 114, 114, 114, 114, "…", 780, 780, 783, 816, 864, 874, 874, 874], "ζ = 1/2*": [-67, -67, -67, -67, 38, 38, 38, 38, 65, 65, 65, 65, 77, 77, 77, 77, 90, 90, 90, 90, 98, 98, 98, 98, 111, 111, 111, 111, 125, 125, 125, 125, 137, 137, 137, 137, 161, 161, 161, 161, 164, 164, 164, 164, 175, 175, 175, 175, 200, 200, 200, 200, 207, 207, 207, 207, 231, 231, 231, 231, "…", 705, 705, 705, 705, 741, 741, 741, 741, 778, 778, 778, 778, 789, 789, 789, 789, 873, 873, 873, 873], "ζ = 1": [-79, -79, -68, -68, -8, 47, 47, 47, 64, 67, 67, 67, 73, 73, 73, 87, 87, 87, 100, 104, 104, 104, 105, 105, 105, 107, 107, 111, 111, 111, 128, 128, 128, "…", 770, 770, 770, 784, 784, 784, 794, 794, 794, 856, 875, 875, 875]}}, "density_of_states": {"bin_width_cm-1": 50, "percent_of_modes": [2, 9, 11, 10, 8, 10, 8, 5, 6, 5, 6, 0, 0, 3, 5, 6, 0, 3], "percent_imaginary": 2.9}, "mean_frequency_cm-1": null, "zero_point_energy_meV_per_atom": null, "vibrational_entropy_J_per_K_mol_atoms": null, "isochoric_heat_capacity_J_per_K_mol_atoms": null}, "ground_state": {"method": "r²SCAN", "program": "our DFT code", "energy_above_hull_meV_per_atom": 0, "magnetic_order": "none"}, "notes_on_the_results": {"notes": ["There are imaginary modes at 2 of the 2 wavevectors that were calculated. The lowest calculated mode is 79i cm⁻¹ at H. It has 89% of its kinetic energy on Te. Te moves furthest. So the crystal would distort at 0 K, unless zero-point motion prevents it. Heat can make such a structure stable, which harmonic phonons can't show.", "The optical frequencies at Γ are without the shift of the longitudinal modes, which takes none above the highest.", "The sums over the modes don't count as values, since they need every mode to be real. With every imaginary mode, which is 2.9% of all, taken as a real one of the same size, the sums over the zone give a mean frequency of 338 cm⁻¹, a zero-point energy of 62.9 meV per atom, and at 298 K an entropy of 23.1 and a heat capacity of 19.4 J/(K·mol of atoms). The lowest gap in the spectrum runs from 542 to 650 cm⁻¹.", "The remaining notes are on the crystal's structure and ground state.", "The ground state's band edges weren't searched for again with spin–orbit coupling, so its gap with that may be too wide."]}, "run_times": {"this_property": ["Our DFT code, r²SCAN single point (48 atoms, 16 k-points): 31 s on 4 vCPUs (AMD EPYC).", "Our DFT code, r²SCAN single point, 21 runs: from 20 s (48 atoms, 16 k-points) to 49 s (96 atoms, 2×2×2 k-mesh) on 16 vCPUs (AMD EPYC), summing to 11 min.", "Our DFT code, r²SCAN DFPT permittivity and Born charges with their ground state (48 atoms, 3×3×3 k-mesh, further k-points of its own for the field's response): 54 s on 16 vCPUs (AMD EPYC).", "phonopy, phonon spectrum and thermal properties from given force constants (48 atoms): 12 s on 4 vCPUs (Intel Xeon).", "phonopy, phonon density of states from given force constants (48 atoms): 2 s on 4 vCPUs (Intel Xeon).", "phonopy, phonon dispersion from given force constants (48 atoms): 2 s on 4 vCPUs (Intel Xeon).", "Together these used 3.1 vCPU-hours."]}}